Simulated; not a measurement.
{"material": "amorphous La₅₀Te₅₀ oxide", "family": "optical oxide films and glasses", "design": {"base": "Te", "second": "La", "second_percent": 50, "third": null, "third_percent": 0, "fourth": null, "fourth_percent": 0}, "nominal_atomic_percent": {"La": 18.18, "O": 63.64, "Te": 18.18}, "method": "One cell of this glass, which learned potentials quenched from the melt and DFT then relaxed. One cell's values scatter about the glass's. Springs kept the hot anions from pairing. So fast a quench leaves more disorder than a real glass has, and the composition may really crystallise or unmix. VASP then calculated the cells in r²SCAN+rVV10 at one k-point, without spin. A cell counts as relaxed if no force is over 0.15 eV/Å. A learned potential proposes how the ions follow a strain or a field, and directions in which it slides are pinned. That can leave one cell's modulus a fifth too high. The moduli are Voigt's averages, an upper bound. Neighbours are counted within 1.32 times the cation's usual distance to its three nearest anions, and their means are over the cations. The mean bond length averages each kind of bond's median. The formation energy is from the elements' crystals and molecules, whose runs had their own cutoff and k-meshes, with no correction. The electrons' responses are plain r²SCAN's. The spectrum is of independent electrons on a finer mesh, with the empty bands raised by HSE06's shift. Tauc's line is fitted where α is 30,000 to 200,000 per cm, and no gap is given where it ends well below the cells' lowest transitions. The index is at 633 nm, from ε∞ in a finite field, with that spectrum's dispersion.", "check_against_measurements": {"summary": "Against measurements on dense films and bulk glasses of oxides and oxynitrides, this method's mean error, and its root-mean-square error in a change, were: density 1% low and 5% (45 cases); Young's modulus 18% low and 21% (29 cases); index 1% high and 3% (34 cases); dielectric constant κ 3% low and 37% (76 cases); Tauc gap 13% low and 23% (31 cases, and 1 with no value). Over amorphous materials of all sorts, they were 1% high and 2% for 50 bond lengths, and 1% high and 13% for 53 coordination numbers. No formation energy or thermal conductivity was compared.", "properties": {"density": {"bar": "met", "least_change_taken_as_resolved": "12%"}, "Young's modulus": {"bar": "missed, with an error in a change of 21% (23% among films), against a bar of 11% and 64% for predicting no change", "least_change_taken_as_resolved": "26%"}, "refractive index": {"bar": "missed, with an error in a change of 4.1% among films, against a bar of 3.5% and 19% for predicting no change", "least_change_taken_as_resolved": "7%"}, "dielectric constant κ": {"bar": "missed, with an error in a change of 37% (45% among films), against a bar of 15% and 90% for predicting no change", "least_change_taken_as_resolved": "57%"}, "Tauc gap": {"bar": "missed, with an error in a change of 23%, against a bar of 9% and 39% for predicting no change", "least_change_taken_as_resolved": "26%"}, "mean bond length": {"bar": "missed, with an error in a change of 2.7% among films, against a bar of 2% and 22% for predicting no change", "least_change_taken_as_resolved": "4%"}, "mean coordination number": {"bar": "missed, with an error in a change of 13% (15% among films), against a bar of 10% and 69% for predicting no change", "least_change_taken_as_resolved": "17%"}}}, "known_limit": "In the comparison with measurements, five of nine films with much La or Zr had a calculated κ of 1.6 to 1.8 times the measured one, though two of LaLuO₃ had a third too little. So a rise in κ that comes from adding either may not be real.", "atoms_in_the_cell": {"La": 18, "O": 63, "Te": 18}, "density_g_per_cm3": 5.51, "youngs_modulus_gpa": 37.649, "mean_coordination": 5.389, "mean_bond_length_angstrom": 2.307, "formation_energy_ev_per_atom": -2.405, "static_dielectric_constant": 18.506, "refractive_index": 2.001, "tauc_gap_ev": 4.046, "bulk_modulus_gpa": 34.051, "shear_modulus_gpa": 14.307, "electronic_dielectric_constant": 3.834, "hse06_gap_between_levels_at_gamma_ev": 4.156, "failures": [], "structure_from_the_learned_potential": {"cubic_cell_side_angstrom": 12.268, "positions_angstrom": {"La": [[7.528, 0.653, 0.837], [9.418, 1.185, 7.699], [10.097, 6.131, 7.541], [11.313, 10.31, 9.091], [3.254, 0.285, 1.655], [6.539, 4.634, 6.964], [5.475, 6.56, 3.867], [2.058, 8.793, 2.997], [11.194, 2.139, 1.99], [11.371, 5.986, 2.875], [5.588, 2.817, 4.036], [10.726, 7.037, 11.203], [11.005, 10.392, 1.267], [8.179, 5.199, 1.498], [1.763, 9.842, 11.673], [8.538, 3.715, 10.409], [12.155, 12.142, 5.495], [0.173, 3.827, 9.867]], "O": [[7.001, 7.504, 1.638], [0.611, 1.431, 9.534], [2.501, 7.656, 6.646], [8.816, 8.153, 10.201], [11.428, 7.807, 8.955], [3.245, 6.898, 4.204], [0.242, 6.464, 6.992], [3.203, 10.816, 3.643], [8.882, 8.036, 6.811], [7.656, 4.312, 4.589], [0.014, 2.182, 4.623], [4.11, 0.952, 4.074], [7.264, 0.035, 7.379], [7.382, 1.211, 3.442], [7.776, 5.779, 8.8], [8.927, 6.846, 3.333], [6.327, 6.925, 6.171], [5.801, 4.543, 2.178], [4.825, 4.499, 8.664], [4.42, 8.308, 2.246], [0.705, 5.768, 11.239], [11.297, 8.539, 2.948], [9.046, 3.856, 6.934], [9.18, 11.432, 9.303], [5.749, 2.222, 6.502], [3.869, 10.445, 0.582], [6.456, 10.501, 1.646], [10.286, 6.106, 0.928], [2.354, 0.266, 11.649], [7.289, 2.479, 8.754], [10.303, 2.34, 9.609], [9.561, 0.021, 2.519], [10.459, 5.35, 5.156], [0.701, 7.121, 4.411], [11.54, 0.254, 0.649], [10.37, 10.564, 4.62], [9.399, 1.83, 12.14], [6.97, 8.655, 4.178], [2.813, 7.674, 11.56], [6.631, 8.362, 8.566], [11.658, 9.41, 11.468], [0.385, 9.399, 7.285], [0.627, 4.005, 2.665], [3.697, 2.945, 2.187], [9.614, 0.83, 5.256], [1.145, 7.031, 1.429], [11.216, 12.084, 7.496], [5.31, 1.438, 1.011], [11.859, 2.656, 11.882], [2.239, 0.061, 5.959], [8.89, 10.976, 12.071], [1.266, 11.047, 9.679], [8.171, 5.814, 11.424], [1.068, 10.305, 1.475], [6.932, 0.148, 10.761], [1.9, 4.684, 8.342], [1.323, 1.332, 2.55], [0.656, 9.957, 4.618], [10.507, 5.127, 9.688], [4.995, 4.678, 5.161], [7.055, 3.23, 0.25], [2.941, 2.772, 10.077], [9.83, 3.947, 2.747]], "Te": [[1.604, 2.788, 3.732], [9.45, 3.754, 4.928], [10.944, 1.107, 11.189], [1.983, 6.242, 5.51], [5.059, 3.363, 0.774], [7.265, 7.089, 10.106], [7.855, 10.797, 10.489], [8.525, 12.084, 4.111], [0.992, 7.823, 8.116], [5.316, 9.224, 0.855], [11.352, 8.934, 4.824], [7.09, 8.566, 6.72], [2.207, 0.498, 9.788], [6.034, 1.225, 8.082], [3.311, 3.465, 8.344], [2.153, 6.145, 0.118], [8.18, 8.474, 2.775], [3.802, 11.726, 5.165]]}}, "structure_relaxed_by_dft": {"cubic_cell_side_angstrom": 12.05, "positions_angstrom": {"La": [[7.296, 0.621, 0.82], [9.225, 1.006, 7.473], [9.925, 6.069, 7.449], [11.043, 9.924, 8.798], [2.738, 0.33, 1.513], [6.401, 4.497, 6.769], [5.444, 6.581, 3.768], [1.976, 8.675, 2.99], [10.896, 2.225, 1.748], [11.054, 6.06, 2.83], [5.452, 2.71, 3.873], [10.331, 6.894, 11.11], [10.727, 10.115, 1.237], [7.722, 5.096, 1.378], [1.707, 9.687, 11.343], [8.299, 3.495, 10.205], [0.206, 0.152, 5.425], [0.101, 3.807, 9.537]], "O": [[6.811, 7.464, 1.609], [1.117, 1.676, 8.917], [2.611, 6.94, 6.954], [8.594, 8.003, 9.874], [11.194, 7.473, 8.933], [3.222, 6.954, 4.326], [0.381, 5.64, 7.519], [3.133, 10.729, 3.496], [8.828, 8.09, 6.667], [7.559, 4.106, 4.342], [0.565, 2.54, 5.328], [3.688, 1.161, 3.974], [7.125, 0.11, 6.829], [7.219, 1.171, 3.455], [7.68, 5.654, 8.513], [8.601, 6.569, 3.351], [6.384, 6.768, 6.001], [5.336, 4.381, 2.017], [5.03, 4.73, 8.689], [4.293, 8.254, 2.219], [0.333, 5.548, 11.36], [11.312, 8.476, 3.119], [8.964, 3.517, 6.623], [8.928, 11.112, 9.069], [5.329, 2.197, 6.41], [3.754, 10.359, 0.501], [6.303, 10.445, 1.598], [9.666, 7.527, 1.176], [2.326, 0.318, 11.193], [7.104, 2.332, 8.452], [10.151, 2.168, 9.314], [9.34, 0.118, 2.353], [10.22, 5.311, 5.077], [0.617, 6.917, 4.707], [11.438, 0.208, 0.557], [10.456, 10.68, 4.301], [9.273, 1.645, 11.776], [6.956, 8.538, 4.141], [2.493, 7.463, 11.408], [6.452, 8.188, 8.296], [11.45, 9.232, 11.186], [0.514, 8.7, 7.223], [0.269, 3.939, 2.897], [2.998, 2.865, 1.515], [9.597, 1.066, 5.018], [1.117, 6.743, 1.635], [11.009, 11.618, 7.183], [5.096, 1.488, 1.33], [11.75, 2.518, 11.493], [2.49, 11.914, 6.117], [8.722, 10.687, 11.822], [1.115, 10.902, 9.333], [8.016, 5.689, 11.213], [1.073, 10.175, 1.412], [6.768, 0.111, 10.553], [2.42, 4.561, 9.899], [0.944, 1.315, 2.968], [0.844, 9.9, 4.792], [10.158, 4.935, 9.529], [4.908, 4.634, 4.985], [6.907, 3.087, 0.196], [4.005, 2.213, 9.357], [9.783, 4.263, 1.765]], "Te": [[1.58, 2.93, 3.798], [9.353, 3.666, 4.77], [10.833, 0.956, 10.88], [2.069, 5.968, 5.435], [4.687, 3.209, 0.595], [7.035, 6.947, 9.756], [7.633, 10.512, 10.298], [8.506, 11.912, 4.042], [1.065, 7.273, 8.292], [5.192, 9.159, 0.822], [11.243, 9.044, 4.929], [7.016, 8.492, 6.436], [2.358, 0.351, 9.307], [5.838, 1.056, 7.832], [3.431, 3.793, 8.526], [1.971, 5.882, 0.174], [8.207, 8.259, 2.633], [3.889, 11.613, 4.951]]}}, "run_times": ["melt and quench on the learned potential PET-MAD-S 1.6 (with VASP's single points, to correct its pressure), 6 runs (99 atoms): 5,788 to 17,051 s each on 4 vCPUs (AMD EPYC, Intel Xeon).", "r²SCAN+rVV10 relaxation in VASP, 6 runs (99 atoms): 1,016 to 18,327 s each on 16 vCPUs (AMD EPYC, Intel Xeon).", "r²SCAN response to a field in VASP, 4 runs (99 atoms): 2,262 to 4,006 s each on 16 vCPUs (AMD EPYC, Intel Xeon).", "r²SCAN+rVV10 force constants in VASP, 4 runs (99 atoms): 1,126 to 2,455 s each on 16 vCPUs (AMD EPYC, Intel Xeon).", "r²SCAN+rVV10 elastic constants in VASP, 5 runs (99 atoms): 1,776 to 4,546 s each on 16 vCPUs (AMD EPYC, Intel Xeon).", "HSE06 levels in VASP, 4 runs (99 atoms): 286 to 551 s each on 16 vCPUs (AMD EPYC, Intel Xeon).", "r²SCAN optical spectrum in VASP, 4 runs (99 atoms): 1,435 to 1,771 s each on 16 vCPUs (AMD EPYC).", "r²SCAN+rVV10 elastic constants in VASP, with no result: 2,282 s on 16 vCPUs (AMD EPYC)."]}